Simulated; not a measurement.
{"formula": "MoSi2", "space_group": "I4/mmm", "property": "Raman spectrum", "method": {"name": "harmonic modes at Γ, from force constants by perturbation theory in r²SCAN", "program": "The DFT code, with our own scripts for the modes and their symmetries", "known_error": "In our tests on 8 metals, half of 23 measured Raman lines were met within 2.1%, but three were 13 to 15% off."}, "notes": ["The lines' areas aren't calculated.", "The k-points can move a metal's low modes far: in our tests a denser mesh raised one by half in one metal, and made a large imaginary one real in another."], "caution": "Some of these results are doubtful; see the notes after them.", "structure": {"cell": {"a": 3.202, "c": 7.819}, "sites": [["Mo", "2a", 0, 0, 0], ["Si", "4e", 0, 0, 0.3353]], "relaxed_in": "r²SCAN", "starting_structure": "a measured one from the Crystallography Open Database"}, "values": {"lines_allowed_by_symmetry": 2, "strongest_line_cm-1": null, "strongest_line_percent_of_area": null, "strongest_line_efficiency_1e-9_per_cm_per_sr": null, "total_efficiency_1e-9_per_cm_per_sr": null, "lines": [{"frequency_cm-1": 332, "symmetry": "Eg", "kinetic_energy_and_motion": "Si 100%"}, {"frequency_cm-1": 442, "symmetry": "A1g", "kinetic_energy_and_motion": "Si 100%"}], "optical_modes_by_where_symmetry_allows_them": {"Raman": "A1g + Eg", "infrared": "A2u + Eu"}}, "ground_state": {"method": "r²SCAN", "program": "dft", "energy_above_hull_meV_per_atom": 0, "magnetic_order": "none"}, "notes_on_the_results": {"notes": ["In r²SCAN the crystal has no gap, so any laser would be in resonance.", "A separate calculation of its harmonic spectrum, by frozen waves, found no imaginary mode at its own wavevectors."]}, "run_times": {"this_property": ["r²SCAN DFPT Γ-point phonons with their ground state (3 atoms, 4,800 k-points): 47 s on 16 vCPUs (AMD EPYC)."]}}